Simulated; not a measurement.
{"formula": "Ag4AuBr5", "space_group": "R3m", "property": "band gap", "method": {"name": "HSE06, without phonons or spin–orbit coupling, but for the values that name the coupling", "program": "dft", "known_error": "In our tests on 80 compounds of Cu or Ag, HSE06 missed the measured gap by 0.35 eV on average, and was usually too narrow."}, "notes": ["The change that spin–orbit coupling makes to the gap is from HSE06 made self-consistent with it.", "The remaining notes are on the crystal's structure and ground state.", "The ground state's two gaps alone don't show whether spin–orbit coupling has inverted the bands."], "structure": {"cell": {"a": 4.483, "c": 49.907}, "sites": [["Ag", "3a", 0, 0, 0], ["Ag", "3a", 0, 0, 0.1984], ["Ag", "3a", 0, 0, 0.4003], ["Ag", "3a", 0, 0, 0.5991], ["Au", "3a", 0, 0, 0.7938], ["Br", "3a", 0, 0, 0.0553], ["Br", "3a", 0, 0, 0.2536], ["Br", "3a", 0, 0, 0.4559], ["Br", "3a", 0, 0, 0.6544], ["Br", "3a", 0, 0, 0.8524]], "relaxed_in": "r²SCAN+rVV10", "starting_structure": "a calculated one from the Alexandria database"}, "values": {"band_gap_eV": 1.17, "gap_type": "direct", "valence_top_at": "Γ", "conduction_bottom_at": "Γ", "least_direct_gap_eV": 1.17, "band_gap_with_spin_orbit_eV": 0.93, "least_direct_gap_with_spin_orbit_eV": 0.93}, "ground_state": {"method": "r²SCAN+rVV10", "program": "dft", "energy_above_hull_meV_per_atom": 136, "band_gap_eV": 0.3, "band_gap_with_spin_orbit_eV": 0.06, "magnetic_order": "none"}, "run_times": {"this_property": ["HSE06 single point with band energies, 2 runs (10 atoms, bands at 1 k-point): 26 s (49 k-points) and 35 s (64 k-points) on 16 vCPUs (Intel Xeon).", "HSE06+SOC single point with band energies, 3 runs (10 atoms, 49 k-points): from 4.7 min (bands at 1 k-point) to 12 min (bands at 15 k-points) on 32 vCPUs (Intel Xeon), summing to 25 min.", "Together these used 14 vCPU-hours."]}}